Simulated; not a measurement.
{"material": "amorphous Ag₁₁Sb₉Te₈₀", "family": "selector and phase-change alloys", "design": {"base": "Te", "second": "Ag", "second_percent": 11, "third": "Sb", "third_percent": 9, "fourth": null, "fourth_percent": 0}, "nominal_atomic_percent": {"Ag": 11.0, "Sb": 9.0, "Te": 80.0}, "method": "One cell of this glass, which learned potentials quenched from the melt and DFT then relaxed. One cell's values scatter about the glass's. The melts were cooled under a load, which was chosen to bring six trial glasses near their measured densities. So fast a quench leaves more disorder than a real glass has, and the composition may really crystallise or unmix. VASP then calculated the cells in r²SCAN+rVV10 at one k-point, without spin. A cell counts as relaxed if no force is over 0.15 eV/Å. A learned potential proposes how the ions follow a strain or a field, and directions in which it slides are pinned. That can leave one cell's modulus a fifth too high. The moduli are Voigt's averages, an upper bound. Neighbours are counted within 0.4 Å of the sum of their covalent radii but not across four-membered rings, and their means are over the atoms. The mean bond length averages each kind of bond's median. The formation energy is from the elements' crystals and molecules, whose runs had their own cutoff and k-meshes, with no correction. The electrons' responses are plain r²SCAN's. The spectrum is of independent electrons on a finer mesh, with the empty bands raised by HSE06's shift. Tauc's line is fitted where α is 100,000 to 400,000 per cm. The index is at 1550 nm, from that spectrum alone. The index leaves out the defects' absorption, below the Tauc gap or under 0.25 eV in r²SCAN. A nearly gapless cell's index can be a fifth from the others'.", "check_against_measurements": {"summary": "Against measurements on chalcogenide films and glasses, this method's mean error, and its root-mean-square error in a change, were: density 3% low and 4% (32 cases, and 1 with no value); Young's modulus 14% low and 20% (32 cases); index 7% high and 11% (18 cases); dielectric constant κ 4% high and 24% (8 cases, and 2 with no value); Tauc gap 22% low and 29% (27 cases). Over amorphous materials of all sorts, they were 1% high and 2% for 50 bond lengths, and 1% high and 13% for 53 coordination numbers. Between like materials the Tauc gap did no better than predicting no change. There were too few cases to judge dielectric constant κ. No formation energy or thermal conductivity was compared.", "properties": {"density": {"bar": "met", "least_change_taken_as_resolved": "10%"}, "Young's modulus": {"bar": "missed, with an error in a change of 20%, against a bar of 13% and 44% for predicting no change", "least_change_taken_as_resolved": "22%"}, "refractive index": {"bar": "missed, with an error in a change of 11%, against a bar of 3.5% and 22% for predicting no change", "least_change_taken_as_resolved": "13%"}, "mean bond length": {"bar": "missed, with an error in a change of 2.7% among films, against a bar of 2% and 22% for predicting no change", "least_change_taken_as_resolved": "4%"}, "mean coordination number": {"bar": "missed, with an error in a change of 13% (15% among films), against a bar of 10% and 69% for predicting no change", "least_change_taken_as_resolved": "17%"}}, "failed": {"Tauc gap, between like materials": "an error in a change of 29%, against a bar of 9% and 24% for predicting no change"}}, "atoms_in_the_cell": {"Ag": 11, "Sb": 9, "Te": 80}, "density_g_per_cm3": 6.158, "youngs_modulus_gpa": 25.033, "mean_coordination": 2.88, "mean_bond_length_angstrom": 2.876, "formation_energy_ev_per_atom": 0.067, "refractive_index": 5.773, "bulk_modulus_gpa": 21.762, "shear_modulus_gpa": 9.567, "hse06_gap_between_levels_at_gamma_ev": 0.704, "failures": ["It gave no response to a field. Its Born charges missed their sum rule by over 0.1 e an atom, as a stalled run's can, and it is left out."], "structure_from_the_learned_potential": {"cubic_cell_side_angstrom": 14.68, "positions_angstrom": {"Ag": [[8.867, 12.685, 12.692], [11.384, 0.209, 9.664], [11.906, 0.971, 13.96], [4.577, 5.079, 5.802], [10.025, 5.637, 5.689], [0.463, 12.895, 10.492], [11.693, 9.542, 12.223], [2.401, 2.118, 8.702], [7.922, 5.019, 8.698], [4.528, 8.636, 5.114], [14.366, 0.075, 6.01]], "Sb": [[9.598, 10.829, 7.801], [12.713, 4.81, 6.318], [3.877, 10.702, 1.133], [0.808, 3.855, 6.936], [9.212, 8.364, 1.527], [11.23, 13.93, 5.755], [5.628, 1.692, 6.182], [8.587, 3.016, 3.222], [4.526, 10.477, 9.53]], "Te": [[1.027, 9.694, 3.604], [6.51, 11.867, 1.262], [6.252, 4.89, 3.479], [3.953, 14.162, 6.84], [9.34, 12.106, 4.56], [13.032, 3.665, 3.646], [11.334, 3.525, 0.012], [13.527, 12.261, 5.417], [7.255, 9.825, 3.069], [6.63, 9.956, 11.88], [13.465, 7.974, 6.228], [10.684, 8.316, 6.21], [9.69, 9.267, 10.179], [8.92, 0.655, 14.043], [6.123, 12.627, 12.871], [12.153, 7.842, 9.765], [8.951, 6.608, 12.767], [5.263, 5.156, 12.538], [4.328, 7.387, 9.092], [11.862, 12.486, 8.295], [0.07, 10.464, 9.061], [11.123, 1.115, 3.108], [8.835, 3.266, 6.63], [11.332, 9.894, 3.485], [9.783, 10.325, 14.185], [9.233, 13.914, 2.014], [6.64, 0.769, 2.829], [3.052, 14.095, 3.653], [2.783, 5.393, 11.34], [14.479, 1.997, 12.5], [7.944, 6.973, 4.397], [13.268, 2.216, 9.963], [12.043, 11.228, 1.09], [12.147, 7.042, 0.476], [10.951, 5.504, 8.931], [0.069, 5.972, 9.389], [3.489, 11.27, 3.987], [6.326, 6.997, 6.996], [8.023, 12.425, 9.588], [13.675, 0.271, 1.381], [8.821, 0.885, 10.424], [2.653, 10.632, 12.005], [8.596, 3.549, 11.216], [2.452, 6.852, 0.884], [5.898, 1.071, 13.838], [11.392, 2.268, 7.188], [1.257, 8.331, 10.515], [13.894, 7.977, 13.161], [0.781, 13.396, 14.423], [7.057, 7.037, 0.068], [1.956, 5.587, 5.029], [2.347, 11.046, 7.583], [4.299, 2.343, 3.695], [5.616, 2.009, 11.237], [3.319, 14.037, 0.867], [4.702, 3.476, 8.131], [13.412, 11.81, 12.453], [4.669, 8.12, 2.297], [14.434, 12.339, 2.739], [11.336, 4.287, 11.644], [11.383, 13.648, 12.206], [0.748, 2.131, 4.669], [4.993, 13.474, 10.21], [1.662, 2.647, 0.733], [13.277, 7.703, 3.241], [14.341, 4.658, 0.704], [14.381, 5.031, 12.533], [0.931, 9.378, 0.744], [6.26, 10.18, 6.868], [2.148, 8.052, 6.438], [0.348, 0.318, 8.66], [6.34, 12.83, 5.772], [7.959, 14.617, 7.761], [6.769, 6.813, 10.632], [10.67, 5.287, 2.962], [2.692, 13.929, 11.864], [4.436, 8.811, 13.236], [2.695, 2.151, 11.57], [3.983, 4.194, 0.583], [8.502, 3.381, 0.334]]}}, "structure_relaxed_by_dft": {"cubic_cell_side_angstrom": 14.99, "positions_angstrom": {"Ag": [[8.845, 13.383, 12.354], [11.627, 0.059, 10.365], [11.784, 0.183, 0.518], [4.709, 5.269, 6.27], [10.084, 5.768, 6.4], [0.386, 13.23, 10.669], [11.953, 10.165, 12.652], [2.325, 2.126, 8.852], [8.586, 6.446, 8.867], [4.71, 9.063, 5.219], [14.37, 0.501, 6.164]], "Sb": [[10.023, 11.05, 8.083], [13.076, 4.842, 6.214], [4.022, 11.008, 1.35], [0.889, 4.012, 6.811], [9.725, 8.416, 1.372], [11.252, 14.214, 6.067], [5.777, 1.797, 6.458], [8.766, 2.96, 3.35], [4.602, 10.712, 9.575]], "Te": [[1.096, 9.911, 3.736], [6.672, 11.917, 1.157], [6.389, 4.756, 3.844], [4.178, 14.471, 6.984], [9.453, 12.171, 4.8], [13.37, 3.782, 3.614], [11.556, 2.919, 14.725], [13.795, 12.865, 5.582], [7.409, 9.825, 3.059], [6.836, 10.159, 11.621], [13.631, 8.138, 6.306], [10.871, 8.422, 6.26], [10.319, 9.443, 10.443], [8.444, 0.501, 14.443], [6.22, 12.75, 12.903], [12.553, 7.862, 9.8], [8.865, 6.708, 12.698], [5.185, 4.872, 12.862], [3.77, 7.939, 8.95], [12.137, 12.954, 8.592], [0.148, 10.694, 9.386], [11.202, 0.904, 3.251], [9.461, 3.119, 6.481], [11.731, 10.094, 3.466], [10.013, 10.658, 14.62], [9.259, 13.915, 2.518], [6.831, 0.725, 3.217], [3.187, 14.39, 3.801], [2.744, 5.25, 11.222], [14.757, 2.067, 12.721], [8.127, 7.068, 4.551], [13.398, 2.163, 10.14], [12.296, 11.647, 1.245], [11.866, 6.609, 0.453], [11.15, 5.531, 9.259], [0.388, 5.831, 9.405], [3.591, 11.59, 4.194], [6.686, 7.142, 6.964], [8.131, 12.538, 9.67], [14.42, 0.245, 1.45], [9.005, 0.907, 10.505], [2.775, 10.618, 12.173], [8.743, 3.564, 11.331], [2.434, 7.542, 0.2], [5.75, 1.048, 14.139], [12.076, 2.215, 7.149], [1.398, 8.252, 10.707], [13.959, 8.189, 12.972], [0.975, 13.644, 14.794], [7.418, 7.149, 0.037], [2.281, 5.837, 5.109], [2.131, 11.399, 7.614], [4.491, 2.393, 3.946], [5.67, 2.228, 11.609], [3.515, 14.266, 1.05], [4.652, 3.46, 8.435], [13.67, 12.396, 12.743], [4.999, 8.443, 2.494], [14.761, 12.703, 2.932], [11.463, 4.206, 11.962], [11.458, 14.074, 13.016], [0.707, 2.214, 4.533], [5.03, 13.905, 10.51], [2.06, 3.141, 0.832], [13.796, 7.976, 3.479], [14.868, 4.863, 0.733], [14.496, 4.929, 12.895], [0.342, 9.332, 0.171], [6.458, 10.378, 7.004], [2.21, 8.546, 6.353], [0.246, 0.398, 8.82], [6.496, 13.046, 5.896], [8.205, 14.807, 7.913], [6.827, 7.142, 10.878], [10.909, 5.573, 2.905], [2.684, 14.16, 12.046], [4.49, 9.005, 13.703], [2.59, 2.134, 11.893], [4.434, 4.554, 0.591], [8.892, 3.246, 0.234]]}}, "run_times": ["melt and quench on the learned potential PET-MAD-S 1.6 (with VASP's single points, to correct its pressure), 6 runs (100 atoms): 6,857 to 6,948 s each on 4 vCPUs (AMD EPYC).", "r²SCAN+rVV10 relaxation in VASP, 6 runs (100 atoms): 995 to 4,646 s each on 16 vCPUs (AMD EPYC, Intel Xeon).", "r²SCAN response to a field in VASP, with no result, 3 runs: 138 to 197 s each on 16 vCPUs (AMD EPYC).", "r²SCAN+rVV10 elastic constants in VASP, 6 runs (100 atoms): 981 to 3,674 s each on 16 vCPUs (AMD EPYC, Intel Xeon).", "HSE06 levels in VASP, 4 runs (100 atoms): 334 to 435 s each on 16 vCPUs (AMD EPYC).", "r²SCAN optical spectrum in VASP, 4 runs (100 atoms): 877 to 1,155 s each on 16 vCPUs (AMD EPYC).", "r²SCAN response to a field in VASP (100 atoms): 13,570 s on 16 vCPUs (AMD EPYC)."]}